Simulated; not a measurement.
{"formula": "ScNiAl3", "space_group": "Pnma", "property": "relaxed structure and formation energy", "method": {"name": "r²SCAN", "program": "dft", "known_error": "On alloys and other crystals with few anions or none in our tests, it missed measured formation enthalpies by 0.05 eV per atom and volumes by 1.5% on average. Its competing phases and elements may have used any of our builds. Put on one zero, their energies agreed within 0.13 meV per atom in nine of ten, but about one magnetic run in fifty ended in another state."}, "notes": ["A learned potential took the relaxation's first steps, and DFT finished it. No distortion of lower symmetry was looked for, except any that an order of spins or orbitals brings, so the crystal may be unstable against one.", "The hull is built from a list of measured and predicted phases of these elements, in the same method. Most of those were relaxed by a learned potential and then loosely by DFT, which in a few left the potential's cell as it was.", "In our tests the cohesive energies of 22 transition metals missed by 0.4 eV per atom on average, and a compound carries its elements' errors in proportion.", "The states at the Fermi level are averaged over about 0.1 eV.", "A label such as Al1 counts that element's sites, in the structure's order.", "The formation energy is relative to hcp Sc (ferromagnetic in r²SCAN, unlike the real metal; the moments lower that metal by about 40 meV per Sc atom), ferromagnetic fcc Ni and fcc Al.", "Our list of phases has no other structure of this formula, so none was compared."], "values": {"formation_energy_eV_per_atom": -0.576, "energy_above_hull_meV_per_atom": 36, "cohesive_energy_eV_per_atom": 4.47, "band_gap_eV": 0.0, "states_at_fermi_level_per_eV_per_atom": 0.45, "unenhanced_sommerfeld_coefficient_mJ_per_K2_per_mol_of_atoms": 1.06, "density_g_per_cm3": 3.8, "volume_Å3_per_atom": 16.14, "magnetic_order": "none", "dimensions_of_bonding": 3, "is_polar": false, "nearest_neighbours_Å": {"Ni–Al": 2.34, "Sc–Ni": 2.94}, "neighbours": {"Sc": "2 Ni at 2.94 Å, 11 Al at 2.94 to 3.55 Å and 2 Sc at 3.59 Å", "Ni": "7 Al (2 at 2.34, 1 at 2.38 and 4 at 2.45 Å) and 2 Sc at 2.94 Å", "Al1": "3 Ni (1 at 2.38 and 2 at 2.45 Å), 6 Al at 2.61 to 2.92 Å and 3 Sc (2 at 2.94 and 1 at 3.07 Å) [distorted cuboctahedron]", "Al2": "2 Ni at 2.45 Å, 6 Al at 2.61 to 2.87 Å and 4 Sc (2 at 2.95, 1 at 3.26 and 1 at 3.55 Å)", "Al3": "2 Ni at 2.34 Å (156° apart), 6 Al (2 at 2.82, 2 at 2.87 and 2 at 2.92 Å) and 4 Sc (2 at 3.04, 1 at 3.15 and 1 at 3.37 Å) [distorted cuboctahedron]"}, "shortest_distances_of_other_pairs_Å": {"Ni–Ni": 3.91}, "lowest_mixture_of_other_formulas": [{"formula": "ScNiAl2", "space_group": "Cmcm", "share_of_atoms": 0.48, "formation_energy_eV_per_atom": -0.686, "structure_is_from": "the Materials Project"}, {"formula": "ScAl3", "space_group": "Pm-3m", "share_of_atoms": 0.32, "formation_energy_eV_per_atom": -0.481, "structure_is_from": "the Materials Project"}, {"formula": "Ni2Al3", "space_group": "P-3m1", "share_of_atoms": 0.2, "formation_energy_eV_per_atom": -0.64, "structure_is_from": "the Materials Project"}], "energy_above_that_mixture_meV_per_atom": 36}, "structure": {"cell": {"a": 7.977, "b": 3.909, "c": 10.352}, "sites": [["Sc", "4c", 0.1883, 0.25, 0.0064], ["Ni", "4c", 0.1144, 0.25, 0.3586], ["Al", "4c", 0.0553, 0.25, 0.584], ["Al", "4c", 0.3521, 0.25, 0.718], ["Al", "4c", 0.3941, 0.25, 0.2906]], "relaxed_in": "r²SCAN", "before_relaxation": {"source": "a calculated one from the Alexandria database", "space_group": "Pnma", "cell": {"a": 8.028, "b": 3.91, "c": 10.467}, "sites": [["Sc", "4c", 0.1869, 0.25, 0.006], ["Ni", "4c", 0.1138, 0.25, 0.3588], ["Al", "4c", 0.0571, 0.25, 0.5842], ["Al", "4c", 0.3517, 0.25, 0.7173], ["Al", "4c", 0.3959, 0.25, 0.2938]]}}, "notes_on_the_results": {"notes": ["The relaxed crystal is itself among the listed phases, one built by analogy with a form of YNiAl₃.", "No lower state came from starting with parallel or opposed spins."]}, "run_times": {"relaxation_and_ground_state": ["The learned potential PET-OMat, first guess at the structure, which DFT may not use (20 atoms): 7 s on 4 vCPUs (Intel Xeon).", "r²SCAN single point, 4 runs (20 atoms): from 18 s (36 k-points, spin-polarised) to 24 s (150 k-points, light settings) on 4 vCPUs (AMD EPYC), summing to 83 s.", "r²SCAN single point, 9 runs: from 10 s (20 atoms, 120 k-points, spin-polarised, light settings) to 27 s (40 atoms, 75 k-points, spin-polarised, light settings) on 16 vCPUs (AMD EPYC), summing to 2.4 min.", "r²SCAN relaxation (20 atoms, 120 k-points, 5 steps): 11 s on 16 vCPUs (AMD EPYC).", "r²SCAN single point with band energies (20 atoms, 144 k-points, bands at 156 k-points): 15 s on 16 vCPUs (AMD EPYC).", "Together these used 51 vCPU-minutes."]}}